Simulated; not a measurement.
{"formula": "Ba2GeO2Te2", "space_group": "P2_1/m", "property": "Bader charges", "method": {"name": "r²SCAN+rVV10, with Bader's analysis of the density", "program": "our DFT code", "known_error": "In our tests on over 100 crystals, our DFT code's and VASP's mean charges of an element differed by 0.01 e in the median, and by about 0.3 e at most, in perchlorates, where our DFT code's match a calculation with all the electrons."}, "notes": ["A Bader charge is not an oxidation state: in a salt it's usually smaller, and in an alloy it also counts how the atoms share the space.", "Our own script averages the atoms' charges, and gives any maximum of the density on a bond between two like atoms of a non-metal or metalloid to those atoms.", "The values leave out spin–orbit coupling.", "The remaining notes are on the crystal's structure and ground state.", "Without spin–orbit coupling, a narrow gap in r²SCAN+rVV10 of a compound of Sb, Te, Hg or Tl can be too wide as well as too narrow.", "With spin–orbit coupling a gap in r²SCAN+rVV10 is usually too narrow, so it needn't be nearer the real one than the gap without."], "values": {"mean_charges_e": {"Ba": 1.5, "Ge": 1.35, "O": -1.36, "Te": -0.81}, "mean_basin_volumes_Å3": {"Ba": 26.2, "Ge": 13.1, "O": 16.5, "Te": 41.6}}, "structure": {"cell": {"a": 7.107, "b": 6.452, "c": 8.261, "beta": 106.4}, "sites": [["Ba", "2e", 0.1547, 0.25, 0.0544], ["Ba", "2e", 0.1742, 0.25, 0.54], ["Ge", "2e", 0.7784, 0.25, 0.6922], ["O", "4f", 0.0577, 0.5331, 0.2697], ["Te", "2e", 0.6113, 0.25, 0.3763], ["Te", "2e", 0.6178, 0.25, 0.9305]], "relaxed_in": "r²SCAN+rVV10", "starting_structure": "a calculated one from the Open Quantum Materials Database"}, "ground_state": {"method": "r²SCAN+rVV10", "program": "our DFT code", "energy_above_hull_meV_per_atom": 82, "magnetic_order": "none"}, "run_times": {"this_property": ["Our DFT code, r²SCAN+rVV10 single point with Bader charges (14 atoms, 120 k-points): 15 s on 16 vCPUs (AMD EPYC)."]}}